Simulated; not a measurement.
{"series": "On GaF₃(01-12) with one added GaF₃ unit, one Ga atom takes 1 of an anionic ligand in exchange for the surface's halide", "what_changes": "the ligand", "about": "These values are gathered from the members' own records, and the series may have further members that aren't given here. A pair of members is compared in the methods that have both. The methods disagree on it if two put it in opposite orders, each by more than any stated margin, and it's otherwise too close to tell if one is within that margin. Signs are counted likewise. A percentage is null where the mean size is within the margin. Agreement between methods doesn't show that they're right.", "quantities": [{"quantity": "the energy to take up the last ligand from its acid, in eV", "methods_and_checks": ["A model of a step in thermal atomic layer etching. Materials and reagents are varied systematically, so this pair needn't be a known or workable etch. Each value is the energy of its equation's right side less the left, so a large positive one is a very unfavourable step. What isn't in square brackets is a gas. Each gas is the one written molecule, though some would condense or form dimers, as those of Al and Ga do strongly. Plane-wave PAW DFT, with no zero-point terms. Learned potentials proposed the structures, r²SCAN+rVV10 converged them, and any other method is a single point on those. RPBE has no dispersion term, so can put a state that dispersion binds, as it does a large adsorbed molecule, far too high. This sort missed our check against the temperatures at which chlorosilanes and TiCl₄ begin to etch fluoride powders, which tests only an order. Over 17 cases, the energy of an atom's whole removal from one flat face in r²SCAN+rVV10 put 28 of 38 like pairs (74%) in the measured order, where the mark was 75% and chance gives 50%. Those cases rest on seven slabs, and no other ligand or sort of surface was tested. With two or more ligands on the atom, one search alone can miss a far lower form. "], "members": [{"member": "Br", "note": "[surface] + HBr → [Ga with 1 Br] + HF.", "r²SCAN+rVV10": -0.43, "HSE06-D3(BJ)": -0.57, "ωB97M-V": -0.49}, {"member": "CH₃", "note": "[surface] + CH₄ → [Ga with 1 CH₃] + HF.", "r²SCAN+rVV10": 0.56, "HSE06-D3(BJ)": 0.4, "rev-vdW-DF2": 0.36, "ωB97M-V": 0.45}, {"member": "Cl", "note": "[surface] + HCl → [Ga with 1 Cl] + HF.", "r²SCAN+rVV10": -0.31, "HSE06-D3(BJ)": -0.41, "rev-vdW-DF2": -0.34, "ωB97M-V": -0.36}, {"member": "C₂H₅", "note": "[surface] + C₂H₆ → [Ga with 1 C₂H₅] + HF.", "r²SCAN+rVV10": 0.54, "HSE06-D3(BJ)": 0.42, "rev-vdW-DF2": 0.32, "RPBE": 0.45, "ωB97M-V": 0.46}, {"member": "HCOO", "note": "[surface] + HCOOH → [Ga with 1 HCOO] + HF. By a learned potential, the surface with 1 HCOO on its Ga atom and 1 F fewer is metastable by about 1.0 eV.", "r²SCAN+rVV10": -0.62, "HSE06-D3(BJ)": -0.65, "rev-vdW-DF2": -0.59, "RPBE": -0.26, "ωB97M-V": -0.68}, {"member": "I", "note": "[surface] + HI → [Ga with 1 I] + HF.", "r²SCAN+rVV10": -0.48, "HSE06-D3(BJ)": -0.65, "rev-vdW-DF2": -0.55, "RPBE": -0.53, "ωB97M-V": -0.54}, {"member": "NMe₂", "note": "[surface] + HNMe₂ → [Ga with 1 NMe₂] + HF. NMe₂ is dimethylamide. By a learned potential, the surface with 1 NMe₂ on its Ga atom and 1 F fewer is metastable by about 1.0 eV.", "HSE06-D3(BJ)": -0.39, "rev-vdW-DF2": -0.44, "RPBE": 0.24, "ωB97M-V": -0.43}, {"member": "OCH₃", "note": "[surface] + CH₃OH → [Ga with 1 OCH₃] + HF. By a learned potential, the surface with 1 OCH₃ on its Ga atom and 1 F fewer is metastable by about 0.3 eV.", "r²SCAN+rVV10": -0.4, "HSE06-D3(BJ)": -0.42, "rev-vdW-DF2": -0.42, "RPBE": -0.06, "ωB97M-V": -0.45}, {"member": "acac", "note": "[surface] + Hacac → [Ga with 1 acac] + HF. acac is acetylacetonate.", "r²SCAN+rVV10": -0.9, "HSE06-D3(BJ)": -0.75, "rev-vdW-DF2": -0.68, "ωB97M-V": -0.98}, {"member": "hfac", "note": "[surface] + Hhfac → [Ga with 1 hfac] + HF. hfac is hexafluoroacetylacetonate.", "r²SCAN+rVV10": -0.55, "HSE06-D3(BJ)": -0.49, "rev-vdW-DF2": -0.48, "RPBE": 0.12, "ωB97M-V": -0.58}]}, {"quantity": "the energy for the atom to leave with its ligands, in eV", "methods_and_checks": ["A model of a step in thermal atomic layer etching. Materials and reagents are varied systematically, so this pair needn't be a known or workable etch. Each value is the energy of its equation's right side less the left, so a large positive one is a very unfavourable step. What isn't in square brackets is a gas. Each gas is the one written molecule, though some would condense or form dimers, as those of Al and Ga do strongly. Plane-wave PAW DFT, with no zero-point terms. Learned potentials proposed the structures, r²SCAN+rVV10 converged them, and any other method is a single point on those. RPBE has no dispersion term, so can put a state that dispersion binds, as it does a large adsorbed molecule, far too high. This sort missed our check against the temperatures at which chlorosilanes and TiCl₄ begin to etch fluoride powders, which tests only an order. Over 17 cases, the energy of an atom's whole removal from one flat face in r²SCAN+rVV10 put 28 of 38 like pairs (74%) in the measured order, where the mark was 75% and chance gives 50%. Those cases rest on seven slabs, and no other ligand or sort of surface was tested. With two or more ligands on the atom, one search alone can miss a far lower form. "], "members": [{"member": "Br", "note": "[Ga with 1 Br] → [vacancy] + GaF₂Br.", "r²SCAN+rVV10": 2.86, "HSE06-D3(BJ)": 2.42, "rev-vdW-DF2": 2.08, "RPBE": 0.86, "ωB97M-V": 2.71}, {"member": "CH₃", "note": "[Ga with 1 CH₃] → [vacancy] + GaF₂(CH₃).", "r²SCAN+rVV10": 3.0, "HSE06-D3(BJ)": 2.54, "rev-vdW-DF2": 2.26, "RPBE": 1.08, "ωB97M-V": 2.84}, {"member": "Cl", "note": "[Ga with 1 Cl] → [vacancy] + GaF₂Cl.", "r²SCAN+rVV10": 2.89, "HSE06-D3(BJ)": 2.43, "rev-vdW-DF2": 2.09, "RPBE": 0.88, "ωB97M-V": 2.73}, {"member": "C₂H₅", "note": "[Ga with 1 C₂H₅] → [vacancy] + GaF₂(C₂H₅).", "r²SCAN+rVV10": 3.05, "HSE06-D3(BJ)": 2.56, "rev-vdW-DF2": 2.33, "RPBE": 1.04, "ωB97M-V": 2.88}, {"member": "HCOO", "note": "[Ga with 1 HCOO] → [vacancy] + GaF₂(HCOO). By a learned potential, the surface with 1 HCOO on its Ga atom and 1 F fewer is metastable by about 1.0 eV.", "r²SCAN+rVV10": 3.15, "HSE06-D3(BJ)": 2.71, "rev-vdW-DF2": 2.36, "RPBE": 0.95, "ωB97M-V": 3.04}, {"member": "I", "note": "[Ga with 1 I] → [vacancy] + GaF₂I.", "r²SCAN+rVV10": 2.83, "HSE06-D3(BJ)": 2.42, "rev-vdW-DF2": 2.07, "RPBE": 0.84, "ωB97M-V": 2.7}, {"member": "NMe₂", "note": "[Ga with 1 NMe₂] → [vacancy] + GaF₂(NMe₂). By a learned potential, the surface with 1 NMe₂ on its Ga atom and 1 F fewer is metastable by about 1.0 eV.", "r²SCAN+rVV10": 3.6, "HSE06-D3(BJ)": 3.07, "rev-vdW-DF2": 2.79, "RPBE": 1.03, "ωB97M-V": 3.44}, {"member": "OCH₃", "note": "[Ga with 1 OCH₃] → [vacancy] + GaF₂(OCH₃). By a learned potential, the surface with 1 OCH₃ on its Ga atom and 1 F fewer is metastable by about 0.3 eV.", "r²SCAN+rVV10": 3.61, "HSE06-D3(BJ)": 3.11, "rev-vdW-DF2": 2.75, "RPBE": 1.25, "ωB97M-V": 3.46}, {"member": "acac", "note": "[Ga with 1 acac] → [vacancy] + GaF₂(acac).", "r²SCAN+rVV10": 2.81, "HSE06-D3(BJ)": 2.17, "rev-vdW-DF2": 1.93, "RPBE": -0.25, "ωB97M-V": 2.67}, {"member": "hfac", "note": "[Ga with 1 hfac] → [vacancy] + GaF₂(hfac).", "r²SCAN+rVV10": 2.69, "HSE06-D3(BJ)": 2.16, "rev-vdW-DF2": 1.95, "RPBE": 0.32, "ωB97M-V": 2.55}], "agreement": {"margin": 0.03, "all methods but RPBE": {"on_each_member's_sign": {"agree": 10, "disagree": 0}, "on_each_pair's_order": {"agree": 37, "disagree": 1, "too_close_to_tell": 7}}, "all methods": {"on_each_member's_sign": {"agree": 9, "disagree": 1}, "on_each_pair's_order": {"agree": 34, "disagree": 6, "too_close_to_tell": 5}}, "HSE06-D3(BJ) against r²SCAN+rVV10": {"on_each_member's_sign": {"agree": 10, "disagree": 0}, "on_each_pair's_order": {"agree": 38, "disagree": 0, "too_close_to_tell": 7}, "mean_difference": -0.49, "mean_absolute_difference_as_percent_of_the_mean_size": 16.1, "mean_absolute_difference_in_changes_between_members_as_percent_of_their_mean_size": 20.5}, "rev-vdW-DF2 against r²SCAN+rVV10": {"on_each_member's_sign": {"agree": 10, "disagree": 0}, "on_each_pair's_order": {"agree": 38, "disagree": 0, "too_close_to_tell": 7}, "mean_difference": -0.788, "mean_absolute_difference_as_percent_of_the_mean_size": 25.8, "mean_absolute_difference_in_changes_between_members_as_percent_of_their_mean_size": 17.2}, "ωB97M-V against r²SCAN+rVV10": {"on_each_member's_sign": {"agree": 10, "disagree": 0}, "on_each_pair's_order": {"agree": 40, "disagree": 0, "too_close_to_tell": 5}, "mean_difference": -0.147, "mean_absolute_difference_as_percent_of_the_mean_size": 4.8, "mean_absolute_difference_in_changes_between_members_as_percent_of_their_mean_size": 5.7}, "RPBE against r²SCAN+rVV10": {"on_each_member's_sign": {"agree": 9, "disagree": 1}, "on_each_pair's_order": {"agree": 35, "disagree": 5, "too_close_to_tell": 5}, "mean_difference": -2.25, "mean_absolute_difference_as_percent_of_the_mean_size": 73.8, "mean_absolute_difference_in_changes_between_members_as_percent_of_their_mean_size": 108.2}}}, {"quantity": "the energy of the whole removal from this site, in eV", "methods_and_checks": ["A model of a step in thermal atomic layer etching. Materials and reagents are varied systematically, so this pair needn't be a known or workable etch. Each value is the energy of its equation's right side less the left, so a large positive one is a very unfavourable step. What isn't in square brackets is a gas. Each gas is the one written molecule, though some would condense or form dimers, as those of Al and Ga do strongly. Plane-wave PAW DFT, with no zero-point terms. Learned potentials proposed the structures, r²SCAN+rVV10 converged them, and any other method is a single point on those. RPBE has no dispersion term, so can put a state that dispersion binds, as it does a large adsorbed molecule, far too high. This sort missed our check against the temperatures at which chlorosilanes and TiCl₄ begin to etch fluoride powders, which tests only an order. Over 17 cases, the energy of an atom's whole removal from one flat face in r²SCAN+rVV10 put 28 of 38 like pairs (74%) in the measured order, where the mark was 75% and chance gives 50%. Those cases rest on seven slabs, and no other ligand or sort of surface was tested. With two or more ligands on the atom, one search alone can miss a far lower form. "], "members": [{"member": "Br", "note": "[surface] + HBr → [vacancy] + GaF₂Br + HF.", "r²SCAN+rVV10": 2.43, "HSE06-D3(BJ)": 1.85, "rev-vdW-DF2": 1.6, "RPBE": 0.39, "ωB97M-V": 2.23}, {"member": "CH₃", "note": "[surface] + CH₄ → [vacancy] + GaF₂(CH₃) + HF.", "r²SCAN+rVV10": 3.55, "HSE06-D3(BJ)": 2.94, "rev-vdW-DF2": 2.62, "RPBE": 1.44, "ωB97M-V": 3.28}, {"member": "Cl", "note": "[surface] + HCl → [vacancy] + GaF₂Cl + HF.", "r²SCAN+rVV10": 2.58, "HSE06-D3(BJ)": 2.01, "rev-vdW-DF2": 1.75, "RPBE": 0.55, "ωB97M-V": 2.37}, {"member": "C₂H₅", "note": "[surface] + C₂H₆ → [vacancy] + GaF₂(C₂H₅) + HF.", "r²SCAN+rVV10": 3.59, "HSE06-D3(BJ)": 2.99, "rev-vdW-DF2": 2.65, "RPBE": 1.5, "ωB97M-V": 3.33}, {"member": "HCOO", "note": "[surface] + HCOOH → [vacancy] + GaF₂(HCOO) + HF.", "r²SCAN+rVV10": 2.53, "HSE06-D3(BJ)": 2.05, "rev-vdW-DF2": 1.77, "RPBE": 0.69, "ωB97M-V": 2.36}, {"member": "I", "note": "[surface] + HI → [vacancy] + GaF₂I + HF.", "r²SCAN+rVV10": 2.35, "HSE06-D3(BJ)": 1.77, "rev-vdW-DF2": 1.52, "RPBE": 0.31, "ωB97M-V": 2.16}, {"member": "NMe₂", "note": "[surface] + HNMe₂ → [vacancy] + GaF₂(NMe₂) + HF.", "r²SCAN+rVV10": 3.23, "HSE06-D3(BJ)": 2.68, "rev-vdW-DF2": 2.34, "RPBE": 1.27, "ωB97M-V": 3.01}, {"member": "OCH₃", "note": "[surface] + CH₃OH → [vacancy] + GaF₂(OCH₃) + HF.", "r²SCAN+rVV10": 3.2, "HSE06-D3(BJ)": 2.68, "rev-vdW-DF2": 2.33, "RPBE": 1.2, "ωB97M-V": 3.01}, {"member": "acac", "note": "[surface] + Hacac → [vacancy] + GaF₂(acac) + HF.", "r²SCAN+rVV10": 1.91, "HSE06-D3(BJ)": 1.42, "rev-vdW-DF2": 1.25, "RPBE": 0.22, "ωB97M-V": 1.69}, {"member": "hfac", "note": "[surface] + Hhfac → [vacancy] + GaF₂(hfac) + HF.", "r²SCAN+rVV10": 2.14, "HSE06-D3(BJ)": 1.67, "rev-vdW-DF2": 1.47, "RPBE": 0.44, "ωB97M-V": 1.96}], "agreement": {"margin": 0.03, "all methods but RPBE": {"on_each_member's_sign": {"agree": 10, "disagree": 0}, "on_each_pair's_order": {"agree": 42, "disagree": 1, "too_close_to_tell": 2}}, "all methods": {"on_each_member's_sign": {"agree": 10, "disagree": 0}, "on_each_pair's_order": {"agree": 40, "disagree": 3, "too_close_to_tell": 2}}, "HSE06-D3(BJ) against r²SCAN+rVV10": {"on_each_member's_sign": {"agree": 10, "disagree": 0}, "on_each_pair's_order": {"agree": 43, "disagree": 1, "too_close_to_tell": 1}, "mean_difference": -0.545, "mean_absolute_difference_as_percent_of_the_mean_size": 19.8, "mean_absolute_difference_in_changes_between_members_as_percent_of_their_mean_size": 8.7}, "rev-vdW-DF2 against r²SCAN+rVV10": {"on_each_member's_sign": {"agree": 10, "disagree": 0}, "on_each_pair's_order": {"agree": 42, "disagree": 0, "too_close_to_tell": 3}, "mean_difference": -0.821, "mean_absolute_difference_as_percent_of_the_mean_size": 29.8, "mean_absolute_difference_in_changes_between_members_as_percent_of_their_mean_size": 16.1}, "ωB97M-V against r²SCAN+rVV10": {"on_each_member's_sign": {"agree": 10, "disagree": 0}, "on_each_pair's_order": {"agree": 43, "disagree": 0, "too_close_to_tell": 2}, "mean_difference": -0.211, "mean_absolute_difference_as_percent_of_the_mean_size": 7.7, "mean_absolute_difference_in_changes_between_members_as_percent_of_their_mean_size": 5.4}, "RPBE against r²SCAN+rVV10": {"on_each_member's_sign": {"agree": 10, "disagree": 0}, "on_each_pair's_order": {"agree": 41, "disagree": 3, "too_close_to_tell": 1}, "mean_difference": -1.95, "mean_absolute_difference_as_percent_of_the_mean_size": 70.9, "mean_absolute_difference_in_changes_between_members_as_percent_of_their_mean_size": 24.5}}}, {"quantity": "the energy of the whole removal from the bulk crystal, in eV", "methods_and_checks": ["A model of a step in thermal atomic layer etching. Materials and reagents are varied systematically, so this pair needn't be a known or workable etch. Each value is the energy of its equation's right side less the left, so a large positive one is a very unfavourable step. What isn't in square brackets is a gas. Each gas is the one written molecule, though some would condense or form dimers, as those of Al and Ga do strongly. Plane-wave PAW DFT, with no zero-point terms. Learned potentials proposed the structures, r²SCAN+rVV10 converged them, and any other method is a single point on those. RPBE has no dispersion term, so can put a state that dispersion binds, as it does a large adsorbed molecule, far too high. This sort missed our check against the temperatures at which chlorosilanes and TiCl₄ begin to etch fluoride powders, which tests only an order. Over 17 cases, the energy of an atom's whole removal from one flat face in r²SCAN+rVV10 put 28 of 38 like pairs (74%) in the measured order, where the mark was 75% and chance gives 50%. Those cases rest on seven slabs, and no other ligand or sort of surface was tested. With two or more ligands on the atom, one search alone can miss a far lower form. "], "members": [{"member": "Br", "note": "[Ga's share of the crystal] + HBr → GaF₂Br + HF.", "r²SCAN+rVV10": 2.36, "HSE06-D3(BJ)": 1.9, "rev-vdW-DF2": 1.66, "RPBE": 0.59, "ωB97M-V": 2.18}, {"member": "CH₃", "note": "[Ga's share of the crystal] + CH₄ → GaF₂(CH₃) + HF.", "r²SCAN+rVV10": 3.48, "HSE06-D3(BJ)": 2.98, "rev-vdW-DF2": 2.68, "RPBE": 1.63, "ωB97M-V": 3.23}, {"member": "Cl", "note": "[Ga's share of the crystal] + HCl → GaF₂Cl + HF.", "r²SCAN+rVV10": 2.51, "HSE06-D3(BJ)": 2.06, "rev-vdW-DF2": 1.81, "RPBE": 0.74, "ωB97M-V": 2.32}, {"member": "C₂H₅", "note": "[Ga's share of the crystal] + C₂H₆ → GaF₂(C₂H₅) + HF.", "r²SCAN+rVV10": 3.52, "HSE06-D3(BJ)": 3.03, "rev-vdW-DF2": 2.71, "RPBE": 1.69, "ωB97M-V": 3.29}, {"member": "HCOO", "note": "[Ga's share of the crystal] + HCOOH → GaF₂(HCOO) + HF.", "r²SCAN+rVV10": 2.46, "HSE06-D3(BJ)": 2.1, "rev-vdW-DF2": 1.83, "RPBE": 0.88, "ωB97M-V": 2.31}, {"member": "I", "note": "[Ga's share of the crystal] + HI → GaF₂I + HF.", "r²SCAN+rVV10": 2.28, "HSE06-D3(BJ)": 1.81, "rev-vdW-DF2": 1.58, "RPBE": 0.5, "ωB97M-V": 2.11}, {"member": "NMe₂", "note": "[Ga's share of the crystal] + HNMe₂ → GaF₂(NMe₂) + HF.", "r²SCAN+rVV10": 3.16, "HSE06-D3(BJ)": 2.72, "rev-vdW-DF2": 2.4, "RPBE": 1.46, "ωB97M-V": 2.96}, {"member": "OCH₃", "note": "[Ga's share of the crystal] + CH₃OH → GaF₂(OCH₃) + HF.", "r²SCAN+rVV10": 3.13, "HSE06-D3(BJ)": 2.73, "rev-vdW-DF2": 2.39, "RPBE": 1.39, "ωB97M-V": 2.96}, {"member": "acac", "note": "[Ga's share of the crystal] + Hacac → GaF₂(acac) + HF.", "r²SCAN+rVV10": 1.83, "HSE06-D3(BJ)": 1.46, "rev-vdW-DF2": 1.3, "RPBE": 0.41, "ωB97M-V": 1.64}, {"member": "hfac", "note": "[Ga's share of the crystal] + Hhfac → GaF₂(hfac) + HF.", "r²SCAN+rVV10": 2.07, "HSE06-D3(BJ)": 1.71, "rev-vdW-DF2": 1.53, "RPBE": 0.64, "ωB97M-V": 1.92}], "agreement": {"margin": 0.03, "all methods but RPBE": {"on_each_member's_sign": {"agree": 10, "disagree": 0}, "on_each_pair's_order": {"agree": 42, "disagree": 1, "too_close_to_tell": 2}}, "all methods": {"on_each_member's_sign": {"agree": 10, "disagree": 0}, "on_each_pair's_order": {"agree": 40, "disagree": 3, "too_close_to_tell": 2}}, "HSE06-D3(BJ) against r²SCAN+rVV10": {"on_each_member's_sign": {"agree": 10, "disagree": 0}, "on_each_pair's_order": {"agree": 43, "disagree": 1, "too_close_to_tell": 1}, "mean_difference": -0.43, "mean_absolute_difference_as_percent_of_the_mean_size": 16.0, "mean_absolute_difference_in_changes_between_members_as_percent_of_their_mean_size": 9.0}, "rev-vdW-DF2 against r²SCAN+rVV10": {"on_each_member's_sign": {"agree": 10, "disagree": 0}, "on_each_pair's_order": {"agree": 42, "disagree": 0, "too_close_to_tell": 3}, "mean_difference": -0.691, "mean_absolute_difference_as_percent_of_the_mean_size": 25.8, "mean_absolute_difference_in_changes_between_members_as_percent_of_their_mean_size": 16.0}, "ωB97M-V against r²SCAN+rVV10": {"on_each_member's_sign": {"agree": 10, "disagree": 0}, "on_each_pair's_order": {"agree": 43, "disagree": 0, "too_close_to_tell": 2}, "mean_difference": -0.188, "mean_absolute_difference_as_percent_of_the_mean_size": 7.0, "mean_absolute_difference_in_changes_between_members_as_percent_of_their_mean_size": 5.3}, "RPBE against r²SCAN+rVV10": {"on_each_member's_sign": {"agree": 10, "disagree": 0}, "on_each_pair's_order": {"agree": 41, "disagree": 3, "too_close_to_tell": 1}, "mean_difference": -1.69, "mean_absolute_difference_as_percent_of_the_mean_size": 62.9, "mean_absolute_difference_in_changes_between_members_as_percent_of_their_mean_size": 24.8}}}]}